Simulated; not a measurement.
{"formula": "Ba2AgGaSe5", "space_group": "Cmc2_1", "property": "Bader charges", "method": {"name": "r²SCAN+rVV10, with Bader's analysis of the density", "program": "our DFT code", "known_error": "In our tests on over 100 crystals, our DFT code's and VASP's mean charges of an element differed by 0.01 e in the median, and by about 0.3 e at most, in perchlorates, where our DFT code's match a calculation with all the electrons."}, "notes": ["Sites are numbered by element in the order of the structure's list, and are given only where an element's atoms differ by 0.05 e or more.", "A Bader charge is not an oxidation state: in a salt it's usually smaller, and in an alloy it also counts how the atoms share the space.", "Our own script averages the atoms' charges, and gives any maximum of the density on a bond between two like atoms of a non-metal or metalloid to those atoms.", "The remaining notes are on the crystal's structure and ground state.", "r²SCAN+rVV10 puts Cu's and Ag's filled d levels too high, so such a compound's gap is typically 0.6 to 1.1 eV too narrow, and can close."], "values": {"mean_charges_e": {"Ag": 0.29, "Ba": 1.44, "Ga": 1.02, "Se": -0.84}, "charges_of_unlike_sites_e": {"Se1": -0.93, "Se2": -0.87, "Se3": -0.61, "Se4": -0.72, "Se5": -1.05}, "mean_basin_volumes_Å3": {"Ag": 21.0, "Ba": 26.8, "Ga": 14.5, "Se": 32.1}}, "structure": {"cell": {"a": 4.258, "b": 21.344, "c": 10.996}, "sites": [["Ag", "4a", 0, 0.1852, 0], ["Ba", "4a", 0, 0.0534, 0.2197], ["Ba", "4a", 0, 0.1793, 0.5952], ["Ga", "4a", 0, 0.4049, 0.337], ["Se", "4a", 0, 0.0523, 0.9305], ["Se", "4a", 0, 0.293, 0.3465], ["Se", "4a", 0, 0.3302, 0.6643], ["Se", "4a", 0, 0.3648, 0.8766], ["Se", "4a", 0, 0.4398, 0.1323]], "relaxed_in": "r²SCAN+rVV10", "starting_structure": "a calculated one from the Alexandria database"}, "ground_state": {"method": "r²SCAN+rVV10", "program": "our DFT code", "energy_above_hull_meV_per_atom": 81, "magnetic_order": "none"}, "run_times": {"this_property": ["Our DFT code, r²SCAN+rVV10 single point with Bader charges (18 atoms, 80 k-points): 35 s on 16 vCPUs (AMD EPYC)."]}}